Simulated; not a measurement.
{"formula": "CrRh12Ir3", "space_group": "P4/mmm", "property": "magnetic ground state among collinear orders", "method": {"name": "r²SCAN", "program": "dft", "known_error": "On metals of V to Ni other than oxides and halides in our tests, it told rightly whether a magnet has a net moment or is an antiferromagnet in 82 of 96, made strong magnets' net moments 14% too large on average, and gave moments to 13 of 22 that have no magnetic order. Its competing phases and elements may have used any of our builds. Put on one zero, their energies agreed within 0.13 meV per atom in nine of ten, but about one magnetic run in fifty ended in another state."}, "notes": ["The moments are spins alone, and a site's is that within a sphere whose radius is about 0.4 of its atom's shortest bond.", "A label such as Rh1 counts that element's sites, in the structure's order.", "The values with spin–orbit coupling rest on a further run, with no atom moved and the spins started along c. All the others leave it out.", "The polarisation is averaged over about 0.1 eV.", "Moments that are too large can reverse the polarisation's sign, as they do in iron.", "r²SCAN puts the magnetic metals Cr, Fe and Co too low in energy beside many of their compounds, so one that has been made can seem unstable, most of all where that element is among its competing phases.", "In our tests r²SCAN made most magnetic metals' net moments too large, a few by over half. A weak moment can be several times too large, and even a large one may not be real."], "caution": "Some of these results are doubtful; see the notes after them.", "structure": {"cell": {"a": 3.803, "c": 15.234}, "sites": [["Cr", "1a", 0, 0, 0], ["Rh", "1c", 0.5, 0.5, 0], ["Rh", "1d", 0.5, 0.5, 0.5], ["Rh", "2h", 0.5, 0.5, 0.2492], ["Rh", "4i", 0, 0.5, 0.1242], ["Rh", "4i", 0, 0.5, 0.3745], ["Ir", "1b", 0, 0, 0.5], ["Ir", "2g", 0, 0, 0.2501]], "relaxed_in": "r²SCAN", "starting_structure": "a calculated one from the Alexandria database"}, "values": {"magnetic_order": "ferromagnetic", "kind_of_order_is_decided_in_this_method": false, "net_moment_μB_per_formula_unit": 1.69, "magnetisation_T": 0.089, "site_moments_μB": {"Cr": 2.71, "Rh1": -0.22, "Rh2": 0.07, "Rh3": -0.13, "Rh4": -0.22, "Rh5": 0.04, "Ir1": -0.04}, "spin_polarisation_at_fermi_level_percent": 5, "with_spin_orbit": {"sizes_of_spin_moments_μB": {"Cr": 2.7, "Rh": {"from": 0.02, "to": 0.25}}, "net_spin_moment_μB_per_formula_unit": 1.3}, "without_it_on_the_same_k_points": {"sizes_of_spin_moments_μB": {"Cr": 2.71, "Rh": {"from": 0.03, "to": 0.25}}, "net_spin_moment_μB_per_formula_unit": 1.35}, "list_of_orders": [{"order": "parallel spins", "energy_meV_per_magnetic_atom": 0}, {"order": "spins opposed in none of the Cr–Cr pairs at 3.80 Å and all at 15.22 Å", "energy_meV_per_magnetic_atom": 3.0}, {"order": "spins opposed in all of the Cr–Cr pairs at 3.80 Å and none at 15.22 Å", "energy_meV_per_magnetic_atom": 9.7}, {"order": "spins opposed in all of the Cr–Cr pairs at 3.80 Å and all at 15.22 Å", "energy_meV_per_magnetic_atom": 24}]}, "ground_state": {"method": "r²SCAN", "program": "dft", "energy_above_hull_meV_per_atom": 21}, "notes_on_the_results": {"notes": ["By their coarse meshes of k-points, the list's energies can be several meV off.", "The magnetic order is undecided, since the lowest states are too close to rank with confidence. One of them has opposed spins and no net moment, and the values are for another.", "This is the lowest state found from eight collinear starts. The list's distances and energies, per Cr, are from rougher runs with fewer k-points, on the structure relaxed from parallel spins. With the two compared states relaxed and with the full k-points, the best other state lies 0.4 meV per Cr higher. The list leaves out further states, from +28 up."]}}